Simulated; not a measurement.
{"formula": "LiAg2Ge", "space_group": "Fm-3m", "property": "electron–phonon coupling and superconductivity", "method": {"name": "Harmonic phonons and their coupling to the electrons by linear response in r²SCAN, without spin–orbit coupling, and then the isotropic Eliashberg equations, with an assumed μ* of 0.13, the conventional value (arXiv:cond-mat/9604124), which we take at the phonons' root mean square energy", "program": "dft", "known_error": "In our tests on 39 superconductors it gave 0.3 to 5.5 times the measured transition temperature, and typically 1.3 times, on 20 its λ was typically 1.5 times the value inferred from experiment, and a few metals that hardly superconduct, or don't, got transitions of up to 12 K."}, "notes": ["The mesh of phonons stands for a supercell 18 Å wide. The electrons' smearing of 0.4 eV, with which the phonons were calculated, can hide a weak charge-density wave. For the sums over the Fermi surface, the phonons and their coupling were interpolated onto a much denser mesh.", "Our own script gets the gap at 0 K, which is Δ and not 2Δ, from the isotropic transition by Mitrović's fit, the coherence length from that gap, and the penetration depth from λ and the plasma energy, as means over directions for a crystal without defects."], "caution": "Some of these results are doubtful; see the notes after them.", "structure": {"cell": {"a": 6.361}, "sites": [["Li", "4a", 0, 0, 0], ["Ag", "8c", 0.25, 0.25, 0.25], ["Ge", "4b", 0.5, 0.5, 0.5]], "relaxed_in": "r²SCAN", "starting_structure": "a measured one from the Crystallography Open Database"}, "values": {"electron_phonon_coupling_lambda": 0.52, "lambda_by_the_element_that_moves": {"Li": 0.03, "Ag": 0.34, "Ge": 0.15}, "three_lowest_branches_share_of_lambda_percent": 56, "most_strongly_coupled_share_of_the_zone_that_gives_half_of_lambda_percent": 36, "superconducting_temperature_K": 0.67, "superconducting_temperature_at_other_mu_star_K": {"0.10": 1.1, "0.16": 0.37}, "superconducting_temperature_anisotropic_K": 0.72, "superconducting_temperature_by_mcmillans_formula_K": 0.84, "superconducting_temperature_by_allen_and_dynes_formula_K": 0.86, "superconducting_gap_meV": 0.1, "london_penetration_depth_nm": 36, "coherence_length_nm": 1500, "sommerfeld_coefficient_with_phonon_enhancement_mJ_per_K2_per_mol_of_formula_units": 3.4, "states_of_both_spins_at_fermi_level_per_eV_per_atom": 0.24, "plasma_energy_eV": 6.7, "root_mean_square_fermi_speed_1e6_m_per_s": 1.08, "coupling_weighted_logarithmic_mean_phonon_energy_meV": 7.8, "coupling_weighted_root_mean_square_phonon_energy_meV": 13, "lambda_times_mean_square_phonon_energy_meV2": 94, "phonon_energy_below_which_half_of_lambda_lies_meV": 7.5, "highest_phonon_energy_meV": 39}, "ground_state": {"method": "r²SCAN", "program": "dft", "energy_above_hull_meV_per_atom": 48, "magnetic_order": "none"}, "notes_on_the_results": {"notes": ["The anisotropic transition temperature is from equations that let the gap vary over the Fermi surface, and follow the density of states away from the Fermi level. At a quarter of that temperature, the middle 90% of the states at the Fermi level have gaps of 0.082 to 0.128 meV, a spread of 43% of their mean. With a transition under 1 K, that spread is unsure, and isn't among the values.", "With an eighth of the points on the mesh for the Fermi surface, λ comes out within 1%, and the transition within 0.1 K. The full mesh's density of states is within 3% of the converged one. There were 2 runs, in which the phonons' mesh, the k-points and the Fermi surface's mesh stood for supercells of the following widths. At 13, 40 and 99 Å, the softest phonons depended much on their interpolation, and λ was 0.53. The run at 18, 36 and 117 Å gave this result."]}, "run_times": {"this_property": ["r²SCAN single point (4 atoms, 5×5×5 k-mesh): 3 s on 4 vCPUs (AMD EPYC).", "r²SCAN relaxation, 2 runs (4 atoms, 4 steps): 6 s (9×9×9 k-mesh) and 12 s (15×15×15 k-mesh) on 4 vCPUs (AMD EPYC).", "r²SCAN DFPT electron–phonon coupling with its ground state, Boltzmann resistivity and Eliashberg equations, 2 runs (4 atoms): 6.0 min (8×8×8 k-mesh, 4×4×4 q-mesh, 26×26×26 fine k- and q-mesh) and 8.7 min (9×9×9 k-mesh, 3×3×3 q-mesh, 22×22×22 fine k- and q-mesh) on 16 vCPUs (Intel Xeon).", "Together these used 4.0 vCPU-hours."]}}